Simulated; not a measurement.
{"formula": "Sb8Se3S9", "space_group": "P-1", "property": "point defect", "of": {"defect": "F on Se's site", "site": ["Se", "2i", 0.2711, 0.3048, 0.2863]}, "method": {"name": "r²SCAN+rVV10 supercell at one k-point, searched from several starting structures in PBEsol, corrected for its size, and set against HSE06's band edges", "program": "VASP 6.6.1, with our DFT code for the band edges and the permittivity, and pydefect 0.10.1 for the correction", "known_error": "Twenty donors' levels were 0.15 eV from measured ones on average, but the seven deeper than 0.1 eV were 0.4 off and the worst 1.4; formation energies were 0.5 eV off for Schottky and Frenkel pairs, nearly all in halides, and a like calculation of neutral oxygen vacancies was 0.8 eV off."}, "notes": ["Only the nearest neighbours are listed, so longer bonds may be left out.", "The remaining notes are on the crystal's structure and ground state.", "The gap in r²SCAN+rVV10 is typically 20 to 30% too narrow, by our tests."], "caution": "Some of these results are doubtful; see the notes after them.", "values": {"host_band_gap_eV": 1.68, "stable_charges": [1, -1], "transition_levels": [{"charges": "+1/-1", "above_valence_band_eV": 1.27, "below_conduction_band_eV": 0.41}], "formation_energy_with_fermi_level_at_valence_band_top_eV": {"+1": -0.49, "0": 1.08, "-1": 2.04}, "formation_energy_with_fermi_level_in_mid_gap_eV": 0.35, "growth_for_these_energies": {"favours_the_defect": "most", "chemical_potentials_from_elements_at_0_K_eV": {"F": -3.35, "Se": -0.48}, "in_equilibrium_with": ["elemental Sb", "solid Sb₂S₃ from the Materials Project", "solid SbF₃ from the Materials Project"]}, "capture_of_a_carrier": {"charge_before": -1, "captures": "hole", "zero_phonon_line_eV": 0.96, "relaxation_energy_eV": 0.77, "mean_phonon_energy_meV": 10, "huang_rhys_factor": 80.7, "classical_barrier_to_nonradiative_capture_eV": 0.01, "emission_peak_if_radiative_eV": null, "emission_width_at_300_K_eV": null}}, "structure": {"cell": {"a": 7.746, "b": 11.295, "c": 12.222, "alpha": 90.31, "beta": 108.35, "gamma": 90}, "sites": [["Sb", "2i", 0.0511, 0.4671, 0.3536], ["Sb", "2i", 0.113, 0.3342, 0.9701], ["Sb", "2i", 0.1396, 0.8228, 0.5312], ["Sb", "2i", 0.2049, 0.96, 0.1508], ["Sb", "2i", 0.3083, 0.0334, 0.8532], ["Sb", "2i", 0.3606, 0.168, 0.473], ["Sb", "2i", 0.3928, 0.6721, 0.0293], ["Sb", "2i", 0.4448, 0.5336, 0.6462], ["Se", "2i", 0.0186, 0.1958, 0.7832], ["Se", "2i", 0.0961, 0.8691, 0.944], ["Se", "2i", 0.2711, 0.3048, 0.2863], ["S", "2i", 0.0633, 0.0613, 0.3783], ["S", "2i", 0.1461, 0.3757, 0.5458], ["S", "2i", 0.187, 0.5591, 0.1204], ["S", "2i", 0.2284, 0.6893, 0.7044], ["S", "2i", 0.3143, 0.4431, 0.8739], ["S", "2i", 0.3492, 0.6203, 0.4515], ["S", "2i", 0.3983, 0.1231, 0.0468], ["S", "2i", 0.4345, 0.9414, 0.6212], ["S", "2i", 0.4776, 0.8063, 0.2051]], "relaxed_in": "r²SCAN+rVV10", "starting_structure": "an ordered model of a disordered alloy, made by putting other elements into a structure from the Materials Project or the Crystallography Open Database and relaxing it with the learned potential PET-OMat"}, "ground_state": {"method": "r²SCAN+rVV10", "program": "our DFT code", "energy_above_hull_meV_per_atom": 4, "magnetic_order": "none"}, "notes_on_the_results": {"notes": ["Charges from +1 to −1 were calculated, in a supercell of 80 atoms whose images lie 12.2 Å apart. There, at one mean-value k-point, away from Γ, VASP relaxed eleven defect structures with PBEsol, and then, with r²SCAN+rVV10, the best at each charge that the defect held. A relaxation stops, often at its first step in the second functional, once it is predicted to gain under 4 meV more in the first or 8 meV in the second, and that gain is counted. One that runs out of steps may have up to 50 meV left. The size correction (after Kumagai and Oba) uses a static permittivity of 12 to 106 by axis. Of three sites it is on the one that is lowest at a charge of +1, by 0.02 and 0.08 eV in PBEsol. Its other charges were started only there, and on another site its levels may differ.", "Aligned by the mean electrostatic potential, HSE06's valence-band top lies 0.23 eV below r²SCAN+rVV10's, and its conduction-band bottom 0.16 eV above r²SCAN+rVV10's, whose gap is 1.29 eV with the supercell's settings. These values leave out spin–orbit coupling, which narrows the ground state's gap by 0.04 eV. Unless it is said below, a deep level stays put while those edges move, so its depth changes by that edge's shift.", "The level (+1/−1) takes more than one electron at once (negative U), and there the charge 0 lies 0.31 eV higher.", "At a charge of +1, it has 3 Sb at 2.06 to 2.86 Å, where Se had 3 Sb at 2.67 to 2.79 Å, and lies 0.7 Å off the site. At a charge of −1, it has 2 Sb at 2.01 to 2.81 Å, where Se had 3 Sb at 2.67 to 2.79 Å (of which 1 Sb is now 3.51 Å away), and lies 0.7 Å off the site, and 2 Sb atoms have moved 0.8 to 0.9 Å off their sites.", "These energies put the crystal 4 meV per atom above its competing phases of other formulas, which is within the functional's error, so it is taken as level with them, which narrows the chemical potentials' range or fixes them.", "At a charge of −1 the defect can capture a hole from the valence-band top, which frees 0.96 eV. The atoms then move, by 10.8 amu^½ Å in mass-weighted distance, and give 0.77 eV to phonons, so the emission peaks at 0.18 eV. Of that relaxation, 0.08 eV is the correction for the cell's size, mostly for the ions' polarisation beyond it. The motion and its forces are only those within the cell. By the forces that set off that motion, the phonons' mean energy is 10 meV, and so the Huang–Rhys factor is 81. That makes the band 0.20 eV wide at half its height in the cold, and 0.47 eV at 300 K. The two states' parabolas cross 0.01 eV up, which is the classical barrier to capture without light. Any error in HSE06's gap passes into these energies. This capture is at the level (0/−1), 0.96 eV above the valence-band top and 0.72 eV below the conduction-band bottom. That isn't among the levels above, since the state at a charge of 0 misses being stable by 0.31 eV where it comes nearest. In that state, with one unpaired electron and 49% of the atoms' spin on one Sb, it has 2 Sb at 2.03 to 2.73 Å, where Se had 3 Sb at 2.67 to 2.79 Å (of which 1 Sb is now 3.30 Å away), and lies 0.8 Å off the site. Stiff modes rule the phonons' mean energy, so the Huang–Rhys factor is a lower bound. By these energies so much of what the capture frees goes to phonons that it would hardly give light, so its peak and width are only for information. In our tests in GaN, this method's emission peaks were 0.15 to 0.9 eV too low.", "F₂ is taken as no richer than at 1000 K and 1 bar, and all else is at 0 K. With the Fermi level less than 0.49 eV above the valence-band top its energy is below zero, so it would form until it had pushed the Fermi level back."]}, "run_times": {"this_property": ["Our DFT code, r²SCAN single point, 2 runs (40 atoms): 12 s (12 k-points) and 31 s (45 k-points) on 16 vCPUs (AMD EPYC).", "Our DFT code, r²SCAN single point with band energies, 6 runs (40 atoms): from 18 s (12 k-points, bands at 15 k-points) to 62 s (12 k-points, bands at 69 k-points) on 16 vCPUs (AMD EPYC), summing to 3.8 min.", "Our DFT code, HSE06 single point with band energies (40 atoms, 6 k-points, bands at 5 k-points): 7.8 min on 32 vCPUs (AMD EPYC).", "Our DFT code, r²SCAN DFPT Γ-point phonons, permittivity and Born charges with their ground state (40 atoms, 24 k-points, further k-points of its own for the field's response): 13 min on 16 vCPUs (AMD EPYC).", "Our DFT code, r²SCAN DFPT Γ-point phonons with their ground state (40 atoms, 90 k-points): 33 min on 16 vCPUs (AMD EPYC).", "pydefect, finite-size charge corrections, 11 runs: 2 to 5 s each on 4 vCPUs, summing to 39 s.", "Its runs, timed or not, include those on the perfect crystal, and any on an element, but not those behind its hull of competing phases."]}}